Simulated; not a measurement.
{"formula": "Ba2YCu2CoO7", "space_group": "Pmmm", "property": "magnetic ground state among collinear orders", "method": {"name": "r²SCAN+U (U = 2.3 eV on Co)", "program": "dft", "known_error": "On oxides and halides with a U in our tests, it told rightly whether a magnet has a net moment or is an antiferromagnet in 158 of 184, missed measured ordered moments by 0.3 μB on average, and gave an order to 10 of 11 that really have none. Its competing phases and elements may have used any of our builds. Put on one zero, their energies agreed within 0.13 meV per atom in nine of ten, but about one magnetic run in fifty ended in another state."}, "notes": ["The moments are spins alone, and a site's is that within a sphere whose radius is about 0.4 of its atom's shortest bond.", "A label such as O4 counts that element's sites, in the structure's order.", "r²SCAN binds monovalent Cu in oxides too weakly against divalent Cu and the metal, by about 0.1 eV for each Cu atom in our test against measurement. So it makes Cu₂O unstable against CuO and Cu, though the real one is stable."], "caution": "Some of these results are doubtful; see the notes after them.", "values": {"magnetic_order": "antiferromagnetic", "kind_of_order_is_decided_in_this_method": true, "net_moment_μB_per_formula_unit": 0.0, "site_moments_μB": {"Cu": [0.5, -0.5], "Co": [1.73, -1.73], "O4": [0.06, -0.06]}, "list_of_orders": [{"order": "the ground state's order (spins opposed in all of the Co–Co pairs at 3.82 Å, all at 3.88 Å and all at 11.71 Å)", "energy_meV_per_magnetic_atom": -10.2}, {"order": "spins opposed in all of the Co–Co pairs at 3.82 Å, all at 3.88 Å and none at 11.71 Å", "energy_meV_per_magnetic_atom": -7.2}, {"order": "parallel spins (no moment on Cu)", "energy_meV_per_magnetic_atom": 0}, {"order": "spins opposed in all of the Co–Co pairs at 3.82 Å, none at 3.88 Å and all at 11.71 Å (0.1 μB on Cu)", "energy_meV_per_magnetic_atom": 0.1}]}, "structure": {"cell": {"a": 3.841, "b": 3.864, "c": 11.704}, "sites": [["Ba", "2q", 0, 0, 0.3123], ["Y", "1a", 0, 0, 0], ["Cu", "2t", 0.5, 0.5, 0.1377], ["Co", "1h", 0.5, 0.5, 0.5], ["O", "1d", 0.5, 0, 0.5], ["O", "2r", 0, 0.5, 0.1225], ["O", "2s", 0.5, 0, 0.1219], ["O", "2t", 0.5, 0.5, 0.3461]], "relaxed_in": "r²SCAN+U (U = 2.3 eV on Co)", "starting_structure": "a calculated one from the Materials Project"}, "ground_state": {"method": "r²SCAN+U", "program": "dft", "energy_above_hull_meV_per_atom": 25}, "notes_on_the_results": {"notes": ["By their coarse meshes of k-points, the list's energies can be several meV off.", "Spins are opposed in all of the Cu–Cu pairs at 3.22 Å and in all of the Co–Co pairs at 3.84 Å. The pairs that O bridges at over 140° are Cu–O–Cu at 3.84 Å (169°) and 3.86 Å (169°), all opposed; Co–O–Co at 3.86 Å (180°), all opposed; and Co–O–Cu at 4.24 Å (180°), all opposed.", "This is the lowest state found from 18 collinear starts. The list's distances and energies, per Cu or Co atom, are from rougher runs with fewer k-points, on the structure relaxed from parallel spins. With the two compared states relaxed and with the full k-points, this state lies 19.1 meV per Cu or Co atom below parallel spins. The list leaves out further states, from −5.1 up.", "The electrons with a U may settle in several states, and this is the lowest that a search found in this cell. The orbitals with a U have less symmetry than the starting structure, and the atoms were free to follow. A run that starts from free atoms' orbitals, with high parallel spins, ends instead in a metal. That lies 8 meV per atom above the lowest state that a search of the orbitals finds, with both on a starting guess that a learned potential had relaxed and DFT hadn't.", "The crystal has moments on Cu, which has no U, and in our tests on such compounds so narrow a gap in r²SCAN+U was typically a seventh of HSE06's."]}}